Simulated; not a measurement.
{"formula": "PbCeTeO6", "space_group": "P-31c", "property": "band gap", "method": {"name": "HSE06, without phonons or spin–orbit coupling, but for the values that name the coupling", "program": "dft", "known_error": "In our three tests on gaps that end in an empty f level, HSE06 without spin–orbit coupling lay 0 to 1.1 eV above the measured optical gap."}, "notes": ["The change that spin–orbit coupling makes to the gap is from HSE06 made self-consistent with it."], "values": {"band_gap_eV": 2.83, "gap_type": "direct", "valence_top_at": "Γ", "conduction_bottom_at": "Γ", "least_direct_gap_eV": 2.83, "band_gap_with_spin_orbit_eV": 2.72, "least_direct_gap_with_spin_orbit_eV": 2.72}, "structure": {"cell": {"a": 5.71, "c": 10.093}, "sites": [["Pb", "2b", 0, 0, 0], ["Ce", "2c", "1/3", "2/3", 0.25], ["Te", "2d", "2/3", "1/3", 0.25], ["O", "12i", 0.0432, 0.3941, 0.6434]], "relaxed_in": "r²SCAN", "starting_structure": "a calculated one from the Alexandria database"}, "ground_state": {"method": "r²SCAN", "program": "dft", "energy_above_hull_meV_per_atom": 100, "band_gap_eV": 1.5, "band_gap_with_spin_orbit_eV": 1.41, "magnetic_order": "none"}, "run_times": {"this_property": ["HSE06 single point with band energies (18 atoms, 75 k-points, bands at 4 k-points): 2.5 min on 16 vCPUs (Intel Xeon).", "HSE06 single point (18 atoms, 18 k-points): 46 s on 16 vCPUs (Intel Xeon).", "HSE06+SOC single point (18 atoms, 18 k-points): 4.6 min on 16 vCPUs (Intel Xeon).", "Together these used 2.1 vCPU-hours."]}}